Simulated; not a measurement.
{"formula": "ScPdZnGa", "space_group": "F-43m", "property": "optical response and colour of a metal", "method": {"name": "r²SCAN", "program": "dft", "known_error": "In our tests on 21 metals, its reflectance near 633 nm missed the measured one by 4 percentage points in the median, but by 19 to 28 in copper, TiN and AuAl₂, and in an earlier test by 38 in VN."}, "notes": ["The spectrum is that of independent particles, without local fields or spin–orbit coupling. The free electrons' damping isn't calculated, but taken as 0.1 eV. The transitions between bands are smeared by 0.1 eV, and their lifetimes, which would smooth peaks and dips, are left out.", "A reflectance is a flat surface's at normal incidence, and the colour is that of its mirror reflection in daylight. They and ε are means over polarisations. The film is free-standing and has that mean ε, and the sunlight is AM1.5G. The sphere is far smaller than the wavelength, and a value for a range is a mean over photon energy. The dip is the lowest clear local minimum from 390 to 750 nm, and its place is only rough.", "The lowest plasmon is taken as the first energy at which ε₁ rises through zero with an ε₂ under 2, or under 5 if that zero is sharp. The strongest peak of energy loss can lie far higher. Over 8 eV ε₁ often grazes zero, so the plasmon can be many eV wide, and another zero could have counted. Its energy hasn't been tested against measurement."], "structure": {"cell": {"a": 6.335}, "sites": [["Sc", "4a", 0, 0, 0], ["Pd", "4c", 0.25, 0.25, 0.25], ["Zn", "4d", 0.75, 0.75, 0.75], ["Ga", "4b", 0.5, 0.5, 0.5]], "relaxed_in": "r²SCAN", "starting_structure": "a calculated one from the Alexandria database"}, "values": {"unscreened_plasma_energy_of_free_electrons_eV": 4.81, "lowest_plasmon_eV": 13.94, "interband_onset_eV": null, "reflectance_percent": {"450 nm": 35, "550 nm": 55, "633 nm": 66, "650 nm": 67}, "permittivity_at_633_nm": {"ε1": -11, "ε2": 18}, "dip_in_reflectance": {"wavelength_nm": 440, "reflectance_percent": 34}, "interband_ε2": {"0.5 eV": 21, "0.75 eV": 17, "1 eV": 14, "1.25 eV": 30, "1.5 eV": 46, "2 eV": 16, "3 eV": 10, "5 eV": 11}, "plasmonic_quality_−ε1/ε2_at_633_nm": 0.61, "colour_CIELAB": {"L*": 80, "a*": 1, "b*": 19, "C*": 19}, "sunlight_absorbed_by_an_opaque_piece_percent": 43, "daylight_through_a_10_nm_film_percent": 32, "absorption_of_a_small_sphere_in_water_um2_per_um3": {"400 to 700 nm": 20, "700 to 1350 nm": 3.6}, "mean_interband_ε2_from_800_to_2500_nm": 24}, "ground_state": {"method": "r²SCAN", "program": "dft", "energy_above_hull_meV_per_atom": 93, "magnetic_order": "none"}, "notes_on_the_results": {"notes": ["The mean ε₁ first rises through zero at 0.92 eV, but with an ε₂ of 17 that is too damped to count as a plasmon. The lowest zero that is sharp, or has little loss, is the plasmon at 13.94 eV.", "Up to 8 eV, the mean ε₂ of the transitions between bands has local peaks of 21 at 0.6 eV, 46 at 1.5 eV and 17 at 4.0 eV. It is already over 1 at 0.3 eV, the lowest energy that is looked at, so no onset is given. A clear window, in which it stays under 1 just above the plasmon, is looked for only where the plasmon lies under 5 eV.", "Between 0.5 and 5 eV, a small sphere of it in water absorbs with its most prominent peak at 2.65 eV, where its cross-section for each volume is 30 μm² per μm³ and ε is −0.54 + 8.5i. By 5 eV that cross-section has risen further, to 45. The sphere's plasmon needs ε₁ near −3.5 and a small ε₂."]}, "run_times": {"this_property": ["r²SCAN single point with independent-particle optics (4 atoms, 1,024 k-points, 58 bands, k·p interpolation between the k-points): 33 s on 4 vCPUs (Intel Xeon)."]}}